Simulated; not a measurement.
{"material": "amorphous P₂O₅ on monolayer MoSe₂", "family": "amorphous insulators on monolayer channels", "design": {"channel": "MoSe2", "host": "P", "guest": null, "share": 0.5, "nitrogen": 0}, "what": "one periodic stack of amorphous P₂O₅ and monolayer MoSe₂, with two interfaces", "formula": "Mo12H8O99P38Se24", "method": "A stack is periodic, with one perfect trigonal prismatic sheet of 12 formula units between the two faces of a film of the insulator. The film was melted and quenched alone by the learned potential PET-MAD, with every mass set to 25 u, and four hydrogens on each face, which extra anions balance (two H₂O in an oxide). Restraints kept it within 21 Å, the anions apart, and each hydrogen on an anion near its face. That potential, with D3's dispersion, laid the sheet on the film and set the stack's height. Then r²SCAN+rVV10 relaxed its atoms for up to about eight steps at Γ, and r²SCAN at one other k-point lined up the sheet and the film's middle by the potentials at their atoms. The insulator's edges are medians over 6 cells of the glass alone, which PET-MAD quenched and r²SCAN relaxed. They are from PBE0 with 1/ε∞ of exact exchange, in one snapshot of PET-MAD's zero-point and 300 K vibrations. The sheet is cut from the 2H crystal, as r²SCAN+rVV10 relaxes that. Its edges are the free sheet's in HSE06, each moved as spin–orbit coupling moves r²SCAN's. The code is our DFT code, but for the crystal, the spin–orbit shifts and the glass's ε∞, which are VASP's.", "check_against_measurements": {"summary": "This method failed its check, against 20 barriers for holes by photoemission on MoS₂ and WS₂ of one or more layers. A change of insulator was 1.31 eV off (root mean square), where 0.5 was allowed and predicting no change gives 1.28. The values were 1.0 eV off, and the worst, one each of TiO₂ and ZnO, 2.5 eV. Three changes of channel on silica were 0.95 eV off, against 0.57. Six conduction edges by internal photoemission were from 0.4 eV too low to 1.4 eV too high. These figures are from before hydrogen was tethered to the anions in the melt. The channel's gap, which the barrier for electrons subtracts, is unchecked, as are the density, the permittivity and the bonds.", "properties": {}}, "caveats": ["The barriers rest on the dipoles of the film's faces, which the potential and the assumed amount of hydrogen set, and the standard errors leave that out. The potential feels no long-range field, and nothing keeps a film unpolarised. So a stack's barriers are for the film's middle, between faces whose own can differ by 2 eV. An insulator that is grown on a sheet may meet it quite differently, and its screening of the sheet's gap isn't included.", "A stack has a gap if r²SCAN gives it over 0.3 eV at its one k-point. The others are averaged in, and the mean is unsound if they are the majority.", "By our own rule, a cell is partly crystallised if its cations' strongest Bragg peak is over half a perfect crystal's. Glassy ones have 0.15 to 0.4 of it, and some lie between.", "The hybrid's gaps of these glasses can miss those of real films by about 2 eV either way. Silica's is 9.9 eV against a measured 8.9 (Afanas'ev and Stesmans, 2000).", "The quick quench leaves defects in some films, such as molecules of water, or silicon with under four anions."], "this_stack": {"electron_barrier_ev": 2.72, "hole_barrier_ev": 4.389, "r2scan_gap_at_one_k_point_ev": 2.006}, "mean_of_all_stacks": {"electron_barrier_ev": 2.018, "hole_barrier_ev": 5.092, "percent_with_a_gap": 81.25}, "partly_crystallised": false, "strongest_bragg_peak_of_the_cations": 0.355, "closest_pair_across_without_hydrogen": {"atoms": "Se–O", "angstrom": 3.14}, "hydrogens_on_no_anion": 0, "oxygens_with_two_or_more_hydrogens": 1, "quench_ps": 14.4, "structure_from_learned_potential": {"lattice_angstrom": [[11.46, 0.0, 0.0], [-5.73, 9.924, 0.0], [0.0, 0.0, 28.063]], "sites_fractional": [["Mo", 0.1531, 0.6556, 0.0528], ["Se", 0.82, 0.324, 0.9944], ["Se", 0.8192, 0.322, 0.1122], ["Mo", 0.3203, 0.9903, 0.0529], ["Se", 0.9868, 0.6561, 0.9946], ["Se", 0.9883, 0.6574, 0.1127], ["Mo", 0.1529, 0.1563, 0.0536], ["Se", 0.8194, 0.8222, 0.9949], ["Se", 0.82, 0.8231, 0.1126], ["Mo", 0.3187, 0.4882, 0.0532], ["Se", 0.9864, 0.156, 0.9944], ["Se", 0.9859, 0.1564, 0.1125], ["Mo", 0.4867, 0.8228, 0.0532], ["Se", 0.1525, 0.4885, 0.9939], ["Se", 0.1528, 0.4895, 0.1122], ["Mo", 0.4867, 0.3226, 0.0539], ["Se", 0.1532, 0.9904, 0.9942], ["Se", 0.1538, 0.9902, 0.1119], ["Mo", 0.6534, 0.6555, 0.0542], ["Se", 0.3202, 0.3218, 0.9948], ["Se", 0.3195, 0.323, 0.1125], ["Mo", 0.8197, 0.9898, 0.0537], ["Se", 0.4871, 0.6552, 0.9948], ["Se", 0.4844, 0.6549, 0.1121], ["Mo", 0.6532, 0.1562, 0.0532], ["Se", 0.3204, 0.8232, 0.9939], ["Se", 0.3184, 0.8224, 0.1108], ["Mo", 0.8206, 0.4899, 0.0541], ["Se", 0.4875, 0.1581, 0.9941], ["Se", 0.4864, 0.1553, 0.1125], ["Mo", 0.9871, 0.8233, 0.0535], ["Se", 0.6541, 0.4893, 0.9958], ["Se", 0.6532, 0.4891, 0.1136], ["Mo", 0.9861, 0.3226, 0.0532], ["Se", 0.654, 0.9898, 0.9941], ["Se", 0.6525, 0.9898, 0.112], ["O", 0.8505, 0.3459, 0.6075], ["O", 0.7635, 0.594, 0.6626], ["P", 0.3589, 0.5981, 0.8674], ["P", 0.8501, 0.7209, 0.8635], ["O", 0.8135, 0.7948, 0.5238], ["P", 0.6199, 0.0062, 0.3116], ["O", 0.7359, 0.4813, 0.4049], ["O", 0.1723, 0.8678, 0.6366], ["O", 0.8554, 0.5942, 0.4814], ["O", 0.2388, 0.3333, 0.7834], ["O", 0.1686, 0.7, 0.4971], ["P", 0.9372, 0.7514, 0.765], ["P", 0.5793, 0.2818, 0.7076], ["O", 0.3029, 0.1832, 0.4499], ["P", 0.9739, 0.9, 0.2754], ["O", 0.8644, 0.8204, 0.7535], ["O", 0.9251, 0.7023, 0.8188], ["O", 0.7379, 0.3867, 0.7094], ["O", 0.5771, 0.1659, 0.7413], ["O", 0.9558, 0.5361, 0.6695], ["O", 0.3555, 0.6657, 0.2449], ["O", 0.9223, 0.1671, 0.237], ["O", 0.416, 0.8912, 0.2107], ["O", 0.2841, 0.8671, 0.328], ["O", 0.8303, 0.3319, 0.2271], ["P", 0.0596, 0.5474, 0.3861], ["O", 0.5461, 0.2528, 0.5261], ["P", 0.7133, 0.0487, 0.4598], ["O", 0.7092, 0.1239, 0.2784], ["O", 0.4872, 0.3361, 0.3921], ["O", 0.7681, 0.0135, 0.7577], ["O", 0.3855, 0.7215, 0.4663], ["P", 0.1301, 0.1816, 0.7965], ["P", 0.4072, 0.193, 0.4193], ["P", 0.8274, 0.4858, 0.4494], ["O", 0.2796, 0.7209, 0.6321], ["O", 0.4944, 0.3346, 0.7225], ["O", 0.6057, 0.804, 0.5536], ["P", 0.4793, 0.8176, 0.2308], ["O", 0.5341, 0.0497, 0.3409], ["O", 0.2807, 0.6718, 0.8782], ["O", 0.9396, 0.3102, 0.3045], ["O", 0.0809, 0.4174, 0.3745], ["P", 0.5131, 0.7668, 0.4362], ["O", 0.3553, 0.0876, 0.3764], ["O", 0.8219, 0.6191, 0.8994], ["O", 0.3071, 0.4299, 0.2311], ["O", 0.9589, 0.9377, 0.2226], ["O", 0.8994, 0.6141, 0.7396], ["O", 0.3245, 0.479, 0.8959], ["O", 0.7674, 0.9281, 0.6228], ["O", 0.3584, 0.0932, 0.6049], ["O", 0.4889, 0.1556, 0.8277], ["O", 0.434, 0.5571, 0.3065], ["P", 0.9925, 0.2923, 0.8445], ["O", 0.1184, 0.0544, 0.6073], ["P", 0.4833, 0.0877, 0.6232], ["O", 0.2572, 0.0813, 0.6867], ["P", 0.7102, 0.8257, 0.5118], ["P", 0.4909, 0.084, 0.7858], ["O", 0.7404, 0.9274, 0.8668], ["O", 0.5149, 0.7114, 0.8732], ["P", 0.0864, 0.3563, 0.3262], ["P", 0.6109, 0.9189, 0.76], ["O", 0.6186, 0.5414, 0.3474], ["P", 0.3238, 0.5312, 0.2685], ["O", 0.3792, 0.1011, 0.2911], ["O", 0.5688, 0.0657, 0.5911], ["O", 0.8857, 0.2421, 0.7137], ["O", 0.5927, 0.8108, 0.2101], ["O", 0.1112, 0.4655, 0.6351], ["P", 0.2221, 0.4634, 0.7815], ["O", 0.5042, 0.3751, 0.9068], ["P", 0.6493, 0.797, 0.8448], ["P", 0.887, 0.1638, 0.7537], ["O", 0.7649, 0.9788, 0.4956], ["O", 0.0138, 0.143, 0.7579], ["O", 0.7109, 0.7017, 0.8404], ["O", 0.8123, 0.1478, 0.4278], ["O", 0.6503, 0.3358, 0.3289], ["P", 0.2612, 0.0773, 0.2551], ["O", 0.206, 0.5075, 0.7352], ["O", 0.7098, 0.9742, 0.3433], ["P", 0.2724, 0.8347, 0.6583], ["O", 0.2474, 0.9703, 0.2192], ["O", 0.0162, 0.59, 0.3444], ["O", 0.2285, 0.7519, 0.8003], ["O", 0.5631, 0.2146, 0.6574], ["O", 0.3197, 0.8867, 0.4342], ["O", 0.5999, 0.8006, 0.7929], ["O", 0.0578, 0.5875, 0.5863], ["O", 0.5259, 0.7075, 0.6354], ["O", 0.5281, 0.1765, 0.4383], ["P", 0.2283, 0.8363, 0.7615], ["O", 0.1274, 0.2558, 0.3241], ["P", 0.1969, 0.5892, 0.598], ["O", 0.7513, 0.3376, 0.4698], ["O", 0.1267, 0.01, 0.2864], ["P", 0.6376, 0.8147, 0.6095], ["P", 0.6279, 0.4127, 0.3652], ["O", 0.6421, 0.1041, 0.495], ["P", 0.9722, 0.4638, 0.623], ["O", 0.0958, 0.8439, 0.7571], ["P", 0.773, 0.8737, 0.3419], ["O", 0.5896, 0.9287, 0.4338], ["O", 0.3469, 0.9848, 0.7626], ["O", 0.6087, 0.74, 0.4702], ["O", 0.0624, 0.2015, 0.8441], ["P", 0.5918, 0.5964, 0.3003], ["O", 0.8037, 0.8456, 0.3887], ["O", 0.1929, 0.6396, 0.4111], ["O", 0.1894, 0.4906, 0.2952], ["O", 0.2381, 0.7805, 0.711], ["O", 0.9277, 0.7603, 0.2866], ["P", 0.2173, 0.0462, 0.6366], ["O", 0.5226, 0.8769, 0.2858], ["O", 0.349, 0.5713, 0.8109], ["P", 0.3745, 0.0092, 0.3354], ["O", 0.5382, 0.8711, 0.716], ["P", 0.8546, 0.2454, 0.2579], ["O", 0.2835, 0.5786, 0.5635], ["O", 0.9352, 0.8723, 0.8768], ["O", 0.4994, 0.7123, 0.3883], ["O", 0.4144, 0.9601, 0.6611], ["O", 0.9474, 0.311, 0.8903], ["O", 0.2884, 0.2067, 0.2347], ["O", 0.8941, 0.9587, 0.3063], ["O", 0.6155, 0.5545, 0.2545], ["P", 0.8281, 0.5371, 0.6907], ["O", 0.5578, 0.9916, 0.7955], ["P", 0.6103, 0.222, 0.488], ["O", 0.1797, 0.0896, 0.8022], ["O", 0.1011, 0.4277, 0.8185], ["O", 0.878, 0.2216, 0.8051], ["O", 0.6682, 0.7543, 0.3088], ["P", 0.2586, 0.7528, 0.4563], ["O", 0.948, 0.4768, 0.4263], ["H", 0.9141, 0.1544, 0.2026], ["H", 0.8842, 0.8638, 0.206], ["H", 0.3142, 0.9359, 0.2188], ["H", 0.2994, 0.334, 0.2365], ["H", 0.2593, 0.7111, 0.8499], ["H", 0.8822, 0.9195, 0.8766], ["H", 0.4461, 0.408, 0.8957], ["H", 0.5845, 0.4177, 0.8877]]}, "structure_after_r2scan": {"lattice_angstrom": [[11.46, 0.0, 0.0], [-5.73, 9.924, 0.0], [0.0, 0.0, 28.063]], "sites_fractional": [["Mo", 0.1219, 0.6787, 0.0547], ["Se", 0.789, 0.3465, 0.9955], ["Se", 0.7881, 0.346, 0.1141], ["Mo", 0.2893, 0.0127, 0.0548], ["Se", 0.9557, 0.679, 0.9956], ["Se", 0.9557, 0.6791, 0.1142], ["Mo", 0.1222, 0.1786, 0.0557], ["Se", 0.7883, 0.8451, 0.996], ["Se", 0.79, 0.8456, 0.1143], ["Mo", 0.2879, 0.5114, 0.0552], ["Se", 0.9557, 0.1789, 0.9963], ["Se", 0.9551, 0.1794, 0.1146], ["Mo", 0.4555, 0.8459, 0.055], ["Se", 0.1219, 0.5117, 0.9956], ["Se", 0.1218, 0.5126, 0.1144], ["Mo", 0.4557, 0.3455, 0.0556], ["Se", 0.1224, 0.013, 0.9957], ["Se", 0.123, 0.0118, 0.1142], ["Mo", 0.6218, 0.6787, 0.0556], ["Se", 0.2886, 0.344, 0.9967], ["Se", 0.2889, 0.3456, 0.1148], ["Mo", 0.7886, 0.012, 0.0553], ["Se", 0.4549, 0.6783, 0.9961], ["Se", 0.454, 0.6783, 0.1143], ["Mo", 0.6224, 0.1794, 0.0547], ["Se", 0.289, 0.8459, 0.9955], ["Se", 0.2879, 0.8452, 0.1136], ["Mo", 0.7887, 0.5127, 0.055], ["Se", 0.4559, 0.18, 0.9956], ["Se", 0.456, 0.1785, 0.1144], ["Mo", 0.9561, 0.8457, 0.0549], ["Se", 0.6215, 0.5123, 0.9962], ["Se", 0.6224, 0.5124, 0.1148], ["Mo", 0.9551, 0.3462, 0.0551], ["Se", 0.6226, 0.0123, 0.9957], ["Se", 0.6224, 0.0131, 0.1139], ["O", 0.8059, 0.2902, 0.6004], ["O", 0.7227, 0.5466, 0.6558], ["P", 0.331, 0.5637, 0.8638], ["P", 0.8249, 0.6752, 0.8562], ["O", 0.8522, 0.8299, 0.5315], ["P", 0.6694, 0.0385, 0.3116], ["O", 0.7746, 0.5087, 0.4162], ["O", 0.1476, 0.8197, 0.62], ["O", 0.9257, 0.6441, 0.4845], ["O", 0.2045, 0.2902, 0.7808], ["O", 0.2328, 0.7423, 0.5144], ["P", 0.9061, 0.7078, 0.7562], ["P", 0.5465, 0.2302, 0.6989], ["O", 0.3518, 0.1968, 0.4594], ["P", 0.0161, 0.9208, 0.2807], ["O", 0.8333, 0.7763, 0.7441], ["O", 0.9004, 0.6628, 0.8098], ["O", 0.7027, 0.3405, 0.7015], ["O", 0.5443, 0.1295, 0.7392], ["O", 0.9159, 0.4901, 0.6587], ["O", 0.3973, 0.6894, 0.2526], ["O", 0.986, 0.2111, 0.2414], ["O", 0.4435, 0.9021, 0.2122], ["O", 0.3379, 0.8964, 0.3354], ["O", 0.8889, 0.3724, 0.232], ["P", 0.1002, 0.5706, 0.3988], ["O", 0.5754, 0.2432, 0.5378], ["P", 0.7667, 0.088, 0.4603], ["O", 0.7637, 0.1537, 0.2787], ["O", 0.5291, 0.3632, 0.4024], ["O", 0.7343, 0.9756, 0.7579], ["O", 0.4362, 0.7554, 0.4749], ["P", 0.0865, 0.1406, 0.7904], ["P", 0.4583, 0.2174, 0.4276], ["P", 0.8733, 0.52, 0.4585], ["O", 0.2345, 0.6571, 0.6208], ["O", 0.4543, 0.2801, 0.7043], ["O", 0.6587, 0.8818, 0.5478], ["P", 0.5153, 0.8373, 0.2324], ["O", 0.5878, 0.0857, 0.342], ["O", 0.2829, 0.6668, 0.8699], ["O", 0.9857, 0.34, 0.3112], ["O", 0.1243, 0.4467, 0.3829], ["P", 0.5595, 0.8049, 0.4416], ["O", 0.4166, 0.1193, 0.3831], ["O", 0.7969, 0.5684, 0.8897], ["O", 0.3503, 0.4522, 0.24], ["O", 0.9989, 0.9515, 0.2276], ["O", 0.867, 0.5688, 0.7307], ["O", 0.2734, 0.4458, 0.8942], ["O", 0.7447, 0.9606, 0.6326], ["O", 0.3527, 0.0389, 0.5921], ["O", 0.4157, 0.0899, 0.8199], ["O", 0.4775, 0.584, 0.3146], ["P", 0.9547, 0.258, 0.8382], ["O", 0.1166, 0.0172, 0.5862], ["P", 0.4633, 0.0264, 0.6179], ["O", 0.232, 0.0307, 0.67], ["P", 0.7617, 0.8724, 0.514], ["P", 0.4446, 0.0333, 0.7791], ["O", 0.7111, 0.88, 0.8659], ["O", 0.4915, 0.6521, 0.8699], ["P", 0.1299, 0.3851, 0.3343], ["P", 0.5771, 0.8774, 0.7585], ["O", 0.6597, 0.5714, 0.3578], ["P", 0.3674, 0.5558, 0.2758], ["O", 0.4201, 0.1275, 0.2972], ["O", 0.5607, 0.0025, 0.5899], ["O", 0.8291, 0.1922, 0.7061], ["O", 0.6265, 0.8269, 0.2119], ["O", 0.0657, 0.4084, 0.6275], ["P", 0.1935, 0.4241, 0.7777], ["O", 0.4952, 0.3635, 0.8851], ["P", 0.6226, 0.7517, 0.8425], ["P", 0.8453, 0.1273, 0.7475], ["O", 0.834, 0.0203, 0.4892], ["O", 0.979, 0.119, 0.7496], ["O", 0.6907, 0.6644, 0.8325], ["O", 0.8487, 0.1873, 0.4247], ["O", 0.694, 0.3673, 0.3391], ["P", 0.3035, 0.102, 0.26], ["O", 0.1806, 0.4651, 0.7304], ["O", 0.7549, 0.0042, 0.3449], ["P", 0.2357, 0.7763, 0.6455], ["O", 0.2909, 0.9979, 0.2238], ["O", 0.066, 0.6289, 0.3592], ["O", 0.1987, 0.7037, 0.7877], ["O", 0.5424, 0.1471, 0.6528], ["O", 0.354, 0.9067, 0.4425], ["O", 0.567, 0.7616, 0.7919], ["O", 0.0143, 0.5237, 0.5747], ["O", 0.5033, 0.7537, 0.6148], ["O", 0.5864, 0.2112, 0.4466], ["P", 0.1944, 0.786, 0.7491], ["O", 0.1695, 0.2833, 0.335], ["P", 0.1532, 0.5251, 0.5878], ["O", 0.7895, 0.3856, 0.4883], ["O", 0.1686, 0.0336, 0.291], ["P", 0.624, 0.8814, 0.6041], ["P", 0.6698, 0.4432, 0.3752], ["O", 0.7123, 0.1453, 0.5016], ["P", 0.9291, 0.4086, 0.6147], ["O", 0.0645, 0.7981, 0.7466], ["P", 0.8174, 0.9038, 0.3459], ["O", 0.6307, 0.9671, 0.4406], ["O", 0.3166, 0.9327, 0.7469], ["O", 0.6621, 0.7809, 0.4722], ["O", 0.0153, 0.1587, 0.837], ["P", 0.6341, 0.6218, 0.3088], ["O", 0.8461, 0.8804, 0.3938], ["O", 0.2242, 0.6512, 0.4301], ["O", 0.2341, 0.5172, 0.3036], ["O", 0.1928, 0.7257, 0.6979], ["O", 0.9711, 0.7838, 0.2954], ["P", 0.2005, 0.9968, 0.6194], ["O", 0.5694, 0.9113, 0.286], ["O", 0.319, 0.53, 0.8073], ["P", 0.4265, 0.0395, 0.3405], ["O", 0.5057, 0.8294, 0.7141], ["P", 0.9116, 0.2829, 0.2615], ["O", 0.234, 0.5021, 0.5544], ["O", 0.9128, 0.8242, 0.8719], ["O", 0.5388, 0.7517, 0.3933], ["O", 0.3816, 0.8954, 0.651], ["O", 0.9076, 0.2777, 0.8832], ["O", 0.3313, 0.2326, 0.2405], ["O", 0.9381, 0.9842, 0.3102], ["O", 0.6596, 0.5743, 0.2646], ["P", 0.7903, 0.4912, 0.6828], ["O", 0.5193, 0.9503, 0.7921], ["P", 0.6574, 0.2466, 0.4982], ["O", 0.1243, 0.0389, 0.7936], ["O", 0.0701, 0.3912, 0.813], ["O", 0.8433, 0.1959, 0.7971], ["O", 0.7103, 0.7807, 0.315], ["P", 0.3045, 0.78, 0.4689], ["O", 0.977, 0.4855, 0.4346], ["H", 0.9732, 0.1906, 0.2072], ["H", 0.925, 0.8772, 0.2108], ["H", 0.3535, 0.9576, 0.2213], ["H", 0.342, 0.3516, 0.2434], ["H", 0.2451, 0.6858, 0.8412], ["H", 0.862, 0.8717, 0.8771], ["H", 0.4444, 0.3874, 0.9063], ["H", 0.5866, 0.4151, 0.8969]]}, "definitions": "The barrier for holes is the channel's valence edge less the insulator's, and that for electrons is the insulator's conduction edge less the channel's. By our own rule, the glass's valence edge passes over one filled level for every 20 anions, which in oxides usually puts it 0.2 to 0.7 eV under the highest, and with nitrogen can put it further. Its conduction edge passes over up to as many empty levels that are spread over fewer than ten atoms.", "run_times": ["r²SCAN and HSE06 on the channel in our DFT code, 2 runs (3 to 12 atoms): 10 to 58 s each on 16 vCPUs (AMD EPYC).", "melt, quench and vibrations of the glass with PET-MAD, 6 runs (112 atoms): 2,227 to 4,585 s each on 4 vCPUs (AMD EPYC).", "r²SCAN relaxation of the glass in our DFT code, 6 runs (112 atoms): 419 to 1,302 s each on 16 vCPUs (AMD EPYC, Intel Xeon).", "levels of the glass in our DFT code, once with HSE06 and twice with dielectric-dependent PBE0, 6 runs (112 atoms): 231 to 445 s each on 16 vCPUs (AMD EPYC, Intel Xeon).", "melt and quench of the film with PET-MAD, 16 runs (145 atoms): 1,246 to 2,628 s each on 4 vCPUs (AMD EPYC, Intel Xeon).", "relaxation of the sheet on the film with PET-MAD and D3, 16 runs (181 atoms): 330 to 642 s each on 4 vCPUs (AMD EPYC, Intel Xeon).", "r²SCAN+rVV10 relaxation of the stack in our DFT code, 16 runs (181 atoms): 85 to 397 s each on 16 vCPUs (AMD EPYC, Intel Xeon)."]}